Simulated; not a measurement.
{"material": "amorphous SiO₂/largely crystalline HfO₂ with an oxide layer of 75% Mo and 25% Ta", "family": "dipole layers between amorphous silica and largely crystalline hafnia", "design": {"dopant": "Ta", "codopant": "Mo", "share": 75}, "added_cations_1e14_per_cm2": {"Mo": 5.44, "Ta": 1.81}, "method": "Learned potentials made this structure. NEP89 quenched the two films, and PET-MAD relaxed them, and then, with every mass set to 25 u, melted the middle of the stack at 5000 K, held it at 3200 K for 4.5 ps, cooled it to 1400 K in 9 ps and then to 100 K, and relaxed it. r²SCAN at 500 eV (PAW, Γ point, dipole correction) then relaxed it for up to 12 steps, towards 0.12 eV/Å. Atoms tagged 0 stayed where the potentials put them, and those tagged 2 moved as one body. The undoped stacks' and crystalline oxides' values were calculated beforehand in the DFT code, with the same PAW files. A threshold shift is the vacuum step of a blank, which is the same stack with a layer of HfO₂, less this stack's.", "check_against_measurements": "This method missed its check: for six elements, differences between mean shifts were 0.32 V off, where 0.25 was allowed and predicting no change gives 0.44. That supports a large change's direction, and not its size. The other quantities are unchecked. No measured shift was compared for Mo.", "limits": "There is no silicon channel, gate metal or fixed charge, and the layer was put at the interface by hand. The potentials have no explicit long-range electrostatics. PET-MAD's energies favour large dipoles more than r²SCAN's do, so it probably exaggerates differences between layers. The slab's free faces can set its gap. The melt's height is fixed by an assumed volume for each oxide, which the added thickness mostly repeats.", "note": "This is one small glass. Its step scatters from glass to glass by 0.6 to 1.2 V, depending on the layer, so only the mean of many is a prediction. A state's shares are as the DFT code divides it among the atoms, and another division would give other shares.", "zero_of_the_shifts": "The blank only adds HfO₂ to HfO₂, which should shift nothing, yet its vacuum step lies 0.26 ± 0.05 V from that of the stack with no layer, for an unknown cause. So the zero of these shifts is unsure by about that much, and those from the blank were mostly more negative than the measured ones.", "threshold_shift_of_all_cells_V": {"mean": -0.42, "standard_error": 0.08, "cells": 127, "mean_from_the_stack_with_no_layer": -0.156}, "r2SCAN": {"vacuum_step_hafnia_less_silica_eV": -0.491, "slab_gap_eV": 0.993, "highest_filled_state_shares": {"Si": 0.0, "O": 0.96, "Hf": 0.04, "Mo": 0.0, "Ta": 0.0}, "lowest_empty_state_shares": {"Si": 0.02, "O": 0.35, "Hf": 0.01, "Mo": 0.61, "Ta": 0.01}, "threshold_shift_V": -1.814, "largest_force_left_eV_per_angstrom": 0.463, "dopants": {"Mo": {"effective_coordination_number": 4.24, "oxygen_bond_angstrom": 1.804, "share_of_its_oxygens_on_Si": 0.16, "share_of_its_oxygens_on_Hf": 0.52}, "Ta": {"effective_coordination_number": 4.6, "oxygen_bond_angstrom": 1.904, "share_of_its_oxygens_on_Si": 0.22, "share_of_its_oxygens_on_Hf": 0.56}}, "Si_O_Si_bridges": 44, "oxygens_on_one_Si": 8, "O_O_bonds": 0}, "structure_from_the_learned_potentials": {"cell_angstrom": [10.5, 10.5, 31.0], "elements": "Si O Si Si Si O O Si O O Si O O O O O Si O Si O O O O Si O Si Si O O O O Si O O O Si Si Si O O O Si Si Si Si O Si O O O O O O Si O O Si O O O O O O O O O Si O O Si O O Hf Hf O O O O Hf O Hf O O O O O O O Hf O O O O Hf Hf O O O Hf Hf O O Hf Hf O O O Hf O O O O O O O Hf Hf O Hf O O O O O O O O Hf O Hf O Hf Hf O O Hf O Hf O Hf O Hf Hf O O O O O O O O Mo Mo Mo O O O Mo O Ta O O O O O O O Mo O O O Mo O O Ta", "tags": "0001010000011000011101010110001101000011101101101010110000110100111010112122212111221112112122221221222122112211222122111122111212112112212211111111111111111111111111111111111", "positions_angstrom": [[4.517, 4.554, 6.42], [3.075, 4.313, 7.113], [4.161, 9.939, 6.437], [6.231, 7.007, 13.945], [8.043, 7.101, 6.503], [4.303, 0.496, 10.429], [4.951, 3.144, 5.763], [3.866, 0.668, 8.918], [1.1, 3.578, 8.78], [8.564, 9.489, 8.868], [5.426, 1.963, 6.78], [8.147, 2.225, 12.527], [1.522, 4.337, 12.517], [9.339, 2.092, 8.508], [1.422, 2.11, 6.673], [8.844, 5.83, 5.906], [1.598, 0.598, 7.253], [5.963, 8.502, 14.493], [3.948, 0.619, 11.985], [9.246, 8.346, 11.296], [9.036, 8.365, 6.565], [5.825, 4.305, 11.873], [6.899, 2.22, 7.346], [10.444, 7.637, 12.168], [2.257, 0.732, 8.732], [5.211, 5.751, 11.38], [9.204, 9.668, 10.328], [7.51, 6.721, 8.0], [4.508, 1.939, 8.134], [8.569, 0.456, 6.611], [0.136, 4.834, 15.672], [0.898, 10.292, 11.893], [5.689, 4.797, 7.527], [4.766, 7.857, 19.561], [2.621, 10.382, 6.218], [6.006, 6.187, 8.299], [9.541, 4.578, 6.622], [8.461, 1.982, 7.127], [5.697, 0.574, 15.051], [5.698, 6.067, 9.882], [8.189, 0.223, 10.996], [9.264, 9.726, 7.401], [5.179, 3.366, 13.036], [2.875, 5.144, 12.973], [1.624, 3.633, 7.227], [6.311, 3.235, 14.238], [8.542, 0.638, 12.503], [5.227, 0.574, 5.965], [5.712, 6.889, 12.414], [0.638, 4.596, 6.362], [3.596, 5.631, 11.574], [5.017, 7.252, 7.578], [2.314, 0.556, 12.125], [5.996, 9.983, 13.888], [9.304, 4.631, 8.255], [4.519, 5.859, 5.429], [5.155, 7.275, 5.952], [0.322, 10.137, 7.446], [4.434, 8.107, 16.832], [4.792, 10.0, 12.794], [6.736, 7.377, 5.568], [3.875, 4.056, 13.68], [4.384, 8.617, 5.53], [4.37, 9.854, 8.077], [0.217, 10.317, 10.395], [9.971, 3.688, 10.749], [0.058, 4.66, 11.919], [8.979, 3.137, 6.105], [2.734, 6.3, 14.071], [10.008, 3.449, 9.14], [4.642, 1.984, 12.465], [0.115, 6.199, 11.423], [3.589, 2.952, 24.051], [8.586, 6.188, 18.475], [8.832, 1.541, 23.566], [3.591, 1.579, 25.525], [1.841, 4.069, 23.749], [6.866, 7.299, 17.745], [0.09, 2.955, 24.046], [6.813, 2.984, 21.831], [5.021, 1.858, 21.326], [8.508, 4.927, 20.288], [5.337, 1.541, 23.565], [3.586, 6.839, 25.496], [7.315, 4.542, 17.952], [3.511, 2.995, 21.981], [7.908, 0.389, 21.392], [1.844, 9.326, 23.737], [8.775, 9.115, 21.17], [3.492, 5.62, 21.108], [7.089, 4.4, 25.569], [2.143, 4.035, 19.258], [3.586, 4.397, 25.571], [0.092, 8.209, 24.017], [5.337, 5.547, 25.135], [8.838, 4.066, 23.754], [6.845, 9.513, 19.142], [3.595, 9.635, 25.555], [8.842, 0.285, 25.143], [9.361, 6.158, 21.607], [5.337, 4.067, 23.759], [0.091, 4.4, 25.564], [7.092, 8.206, 24.021], [3.443, 6.496, 15.958], [0.088, 6.839, 25.489], [5.335, 6.794, 23.543], [5.922, 5.593, 20.212], [4.008, 5.046, 19.238], [5.346, 9.324, 23.74], [1.841, 6.799, 23.539], [0.976, 1.366, 19.843], [9.064, 2.15, 15.042], [7.086, 1.581, 25.526], [0.093, 9.637, 25.555], [0.091, 1.58, 25.516], [9.642, 1.474, 21.268], [3.593, 8.207, 24.019], [7.086, 6.84, 25.498], [6.971, 3.692, 19.946], [3.561, 8.262, 21.94], [7.004, 8.02, 21.908], [5.112, 10.332, 17.571], [8.833, 6.796, 23.54], [7.096, 9.636, 25.56], [0.629, 5.577, 21.375], [5.14, 2.791, 16.65], [4.804, 5.515, 17.4], [1.841, 5.547, 25.128], [2.606, 4.782, 16.573], [7.086, 2.953, 24.052], [0.224, 3.013, 21.933], [6.131, 4.506, 16.34], [8.839, 5.547, 25.13], [10.294, 7.981, 21.94], [0.166, 10.362, 21.73], [5.344, 0.285, 25.144], [1.845, 1.543, 23.564], [1.914, 4.151, 21.287], [8.841, 9.324, 23.738], [1.844, 0.285, 25.141], [10.479, 7.661, 18.428], [2.194, 9.733, 21.447], [5.15, 6.982, 21.449], [2.564, 6.649, 18.537], [6.278, 1.538, 19.59], [7.791, 6.713, 13.937], [10.283, 7.302, 13.744], [4.858, 3.35, 19.792], [1.857, 7.762, 16.316], [3.109, 0.916, 15.573], [10.27, 5.122, 18.33], [8.295, 3.256, 14.08], [7.804, 0.681, 18.947], [1.59, 8.073, 18.113], [7.809, 0.934, 17.271], [9.318, 10.2, 19.409], [1.162, 10.06, 17.42], [5.62, 8.462, 18.154], [7.517, 10.329, 13.448], [9.358, 6.142, 14.94], [9.045, 6.913, 16.522], [8.677, 2.303, 19.602], [10.142, 0.377, 12.822], [7.993, 4.66, 15.359], [3.688, 0.413, 21.206], [0.654, 2.375, 17.205], [1.174, 8.707, 12.163], [1.513, 1.092, 18.202], [3.217, 1.457, 18.114], [9.496, 4.521, 13.2], [8.674, 7.385, 20.063], [4.565, 1.087, 16.423], [5.43, 6.029, 14.996], [2.131, 9.164, 19.552], [0.976, 4.26, 17.272]]}, "structure_after_r2SCAN": {"cell_angstrom": [10.5, 10.5, 31.0], "elements": "Si O Si Si Si O O Si O O Si O O O O O Si O Si O O O O Si O Si Si O O O O Si O O O Si Si Si O O O Si Si Si Si O Si O O O O O O Si O O Si O O O O O O O O O Si O O Si O O Hf Hf O O O O Hf O Hf O O O O O O O Hf O O O O Hf Hf O O O Hf Hf O O Hf Hf O O O Hf O O O O O O O Hf Hf O Hf O O O O O O O O Hf O Hf O Hf Hf O O Hf O Hf O Hf O Hf Hf O O O O O O O O Mo Mo Mo O O O Mo O Ta O O O O O O O Mo O O O Mo O O Ta", "tags": "0001010000011000011101010110001101000011101101101010110000110100111010112122212111221112112122221221222122112211222122111122111212112112212211111111111111111111111111111111111", "positions_angstrom": [[4.517, 4.554, 6.42], [3.075, 4.313, 7.113], [4.161, 9.939, 6.437], [6.042, 7.131, 13.827], [8.043, 7.101, 6.503], [4.231, 0.461, 10.443], [4.951, 3.144, 5.763], [3.866, 0.668, 8.918], [1.1, 3.578, 8.78], [8.564, 9.489, 8.868], [5.426, 1.963, 6.78], [8.083, 2.386, 12.432], [1.378, 4.382, 12.571], [9.339, 2.092, 8.508], [1.422, 2.11, 6.673], [8.844, 5.83, 5.906], [1.598, 0.598, 7.253], [6.018, 8.641, 14.389], [3.775, 0.712, 11.964], [9.082, 8.398, 11.319], [9.036, 8.365, 6.565], [5.67, 4.456, 11.873], [6.899, 2.22, 7.346], [10.25, 7.71, 12.236], [2.257, 0.732, 8.732], [5.018, 5.868, 11.342], [9.081, 9.712, 10.355], [7.51, 6.721, 8.0], [4.508, 1.939, 8.134], [8.569, 0.456, 6.611], [-0.126, 5.162, 15.75], [0.737, 10.35, 11.922], [5.689, 4.797, 7.527], [4.168, 8.338, 19.431], [2.621, 10.382, 6.218], [6.006, 6.187, 8.299], [9.541, 4.578, 6.622], [8.461, 1.982, 7.127], [5.409, 0.632, 15.179], [5.599, 6.115, 9.859], [8.034, 0.258, 10.992], [9.264, 9.726, 7.401], [4.98, 3.474, 12.969], [2.709, 5.25, 12.975], [1.624, 3.633, 7.227], [6.137, 3.132, 14.075], [8.385, 0.78, 12.472], [5.227, 0.574, 5.965], [5.404, 7.09, 12.33], [0.638, 4.596, 6.362], [3.402, 5.687, 11.536], [5.017, 7.252, 7.578], [2.15, 0.618, 12.096], [5.824, 10.156, 13.944], [9.304, 4.631, 8.255], [4.519, 5.859, 5.429], [5.155, 7.275, 5.952], [0.322, 10.137, 7.446], [4.195, 8.533, 16.579], [4.59, 10.181, 12.894], [6.736, 7.377, 5.568], [3.746, 4.208, 13.701], [4.384, 8.617, 5.53], [4.37, 9.854, 8.077], [0.083, 10.364, 10.418], [9.934, 3.742, 10.743], [-0.081, 4.71, 11.967], [8.979, 3.137, 6.105], [2.501, 6.436, 14.04], [10.008, 3.449, 9.14], [4.355, 2.164, 12.314], [-0.024, 6.264, 11.522], [2.952, 3.612, 24.03], [8.126, 6.749, 18.486], [8.195, 2.201, 23.545], [2.954, 2.24, 25.505], [1.205, 4.73, 23.728], [6.447, 7.829, 17.839], [-0.547, 3.615, 24.026], [6.175, 3.624, 21.829], [4.379, 2.48, 21.318], [7.899, 5.586, 20.315], [4.701, 2.201, 23.544], [2.95, 7.499, 25.476], [6.887, 5.051, 17.988], [2.91, 3.643, 21.965], [7.342, 1.048, 21.285], [1.207, 9.986, 23.716], [8.182, 9.756, 21.142], [2.921, 6.233, 21.076], [6.453, 5.06, 25.549], [1.572, 4.621, 19.344], [2.949, 5.057, 25.551], [-0.544, 8.87, 23.997], [4.701, 6.208, 25.114], [8.201, 4.727, 23.734], [6.22, 10.109, 19.054], [2.958, 10.296, 25.535], [8.206, 0.945, 25.122], [8.79, 6.806, 21.609], [4.7, 4.728, 23.739], [-0.545, 5.06, 25.543], [6.455, 8.866, 24.001], [3.15, 6.902, 15.898], [-0.548, 7.5, 25.468], [4.698, 7.455, 23.522], [5.321, 6.221, 20.192], [3.393, 5.671, 19.16], [4.71, 9.984, 23.719], [1.205, 7.459, 23.518], [0.343, 2.005, 19.862], [8.814, 2.185, 14.985], [6.45, 2.242, 25.506], [-0.543, 10.297, 25.535], [-0.545, 2.241, 25.496], [9.086, 2.152, 21.216], [2.957, 8.867, 23.998], [6.45, 7.5, 25.477], [6.347, 4.358, 19.973], [2.923, 8.906, 21.877], [6.392, 8.671, 21.853], [4.288, 10.748, 17.632], [8.197, 7.456, 23.519], [6.459, 10.297, 25.54], [0.043, 6.281, 21.226], [4.742, 3.198, 16.583], [4.468, 5.987, 17.347], [1.204, 6.208, 25.107], [2.191, 5.479, 16.974], [6.45, 3.614, 24.032], [-0.408, 3.72, 21.92], [5.786, 4.885, 16.401], [8.202, 6.208, 25.109], [9.708, 8.639, 21.944], [-0.489, 10.997, 21.714], [4.708, 0.946, 25.123], [1.208, 2.203, 23.543], [1.324, 4.855, 21.358], [8.205, 9.985, 23.717], [1.208, 0.946, 25.121], [9.837, 8.233, 18.058], [1.53, 10.352, 21.43], [4.535, 7.616, 21.413], [1.84, 7.438, 18.773], [5.622, 2.11, 19.606], [7.517, 6.554, 13.676], [9.962, 7.47, 13.804], [4.26, 3.998, 19.745], [1.555, 8.161, 16.292], [2.805, 1.406, 15.478], [9.725, 5.553, 18.331], [8.06, 3.326, 14.053], [7.19, 1.358, 18.947], [0.974, 8.703, 17.934], [7.054, 1.593, 17.261], [8.681, 10.822, 19.306], [0.775, 10.588, 17.163], [5.136, 8.966, 18.103], [7.282, 10.657, 13.463], [9.022, 6.246, 14.926], [8.402, 7.071, 16.374], [8.05, 2.953, 19.564], [9.967, 0.465, 12.813], [7.696, 4.652, 15.346], [3.001, 1.052, 21.214], [0.187, 2.807, 17.296], [0.988, 8.773, 12.234], [1.037, 1.453, 18.315], [2.655, 1.997, 18.171], [9.339, 4.548, 13.227], [8.233, 8.024, 20.023], [4.238, 1.457, 16.35], [5.187, 6.267, 14.929], [1.317, 10.016, 19.428], [0.561, 4.661, 17.5]]}, "run_times": ["melt and quench of 2 cells with the learned potential PET-MAD, 64 runs (175 atoms): 2,414 to 6,155 s each on 4 vCPUs (AMD EPYC, Intel Xeon).", "r²SCAN relaxation, 128 runs (175 atoms): 132 to 1,248 s each on 16 vCPUs (AMD EPYC, Intel Xeon).", "HSE06 single point, 4 runs (175 atoms): 655 to 1,782 s each on 16 vCPUs (AMD EPYC, Intel Xeon)."]}